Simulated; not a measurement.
{"material": "amorphous C₅₆H₄₄ at 2.308 g/cm³", "nominal_atomic_percent": {"C": 56.0, "H": 44.0}, "how_its_cells_were_made": "Learned potentials (NEPs) cooled 6 melts of about 146 atoms (starting temperature 4000 K) at 8.8 K/ps, at the stated density. Of several coolings of each, the amorphous one of lowest energy was annealed by the learned potential PET-MAD. The amorphous ones were 6 from NEP89. VASP, in r²SCAN+rVV10 without spin, then relaxed each glass's atoms at 0 K. Springs hindered gas molecules from forming while it was hot. The density is an input. So fast a quench leaves far more dangling bonds than a real film has, and the composition may really crystallise or unmix.", "cell": "Number 1 of 6. One cell's values scatter about the glass's.", "atoms_in_the_cell": {"C": 81, "H": 64}, "structure": {"method": "A learned potential's quench, last relaxed in r²SCAN+rVV10 by our DFT code.", "cubic_cell_side_angstrom": 9.071, "positions_angstrom": {"C": [[3.09, 1.19, 1.46], [2.59, 7.86, 2.04], [2.02, 1.46, 6.52], [3.25, 3.6, 6.4], [4.39, 0.83, 5.68], [0.26, 2.01, 1.97], [0.31, 3.61, 5.02], [1.27, 5.68, 1.77], [6.84, 5.68, 8.16], [3.46, 8.71, 8.78], [3.67, 5.71, 1.23], [5.87, 4.54, 3.99], [6.43, 0.64, 2.76], [2.62, 3.73, 4.0], [6.26, 3.96, 1.59], [5.69, 5.33, 8.9], [4.17, 3.31, 0.49], [0.66, 4.74, 5.97], [7.9, 7.64, 2.86], [7.74, 7.66, 6.96], [7.95, 6.63, 5.9], [3.84, 7.13, 4.41], [1.67, 4.23, 1.48], [2.37, 5.22, 4.09], [8.78, 6.9, 9.03], [7.64, 4.79, 7.42], [8.12, 0.96, 7.65], [2.94, 8.02, 3.53], [1.24, 5.8, 3.24], [5.17, 0.7, 7.01], [4.64, 4.73, 4.8], [5.58, 3.91, 0.24], [7.82, 6.3, 2.16], [7.83, 8.99, 0.84], [3.12, 4.33, 0.9], [3.48, 7.2, 5.91], [2.61, 8.33, 6.13], [7.38, 7.03, 8.25], [5.21, 1.17, 0.39], [6.35, 0.81, 4.29], [1.31, 1.6, 4.15], [1.93, 4.26, 0.02], [5.0, 5.04, 6.21], [0.85, 1.34, 5.56], [0.37, 2.79, 8.29], [1.76, 5.64, 5.45], [5.26, 9.05, 4.8], [7.43, 3.4, 7.64], [8.45, 5.35, 6.43], [3.78, 5.72, 3.95], [0.34, 1.08, 3.14], [2.42, 6.57, 1.28], [7.34, 8.77, 2.1], [6.66, 3.37, 4.4], [8.88, 5.93, 1.14], [7.49, 0.87, 8.92], [8.88, 2.39, 5.78], [3.74, 3.44, 5.01], [1.66, 3.14, 8.19], [5.2, 7.71, 4.34], [3.02, 0.5, 6.03], [8.24, 8.95, 6.79], [4.44, 5.65, 2.54], [1.31, 3.09, 3.94], [4.78, 6.19, 0.33], [5.89, 2.18, 4.52], [3.7, 4.9, 6.91], [2.78, 6.0, 6.48], [9.06, 8.26, 0.5], [5.33, 4.44, 2.63], [6.44, 1.74, 9.02], [2.41, 2.78, 7.01], [0.27, 9.03, 5.78], [6.44, 3.02, 8.49], [4.34, 0.78, 8.27], [0.8, 3.34, 2.43], [4.33, 2.01, 1.25], [4.47, 2.12, 4.79], [1.24, 8.17, 6.55], [8.46, 2.37, 7.24], [3.44, 8.79, 1.23]], "H": [[0.6, 8.91, 8.96], [4.62, 3.63, 2.72], [1.05, 4.32, 6.86], [0.44, 6.6, 8.29], [0.76, 1.6, 1.11], [7.38, 7.56, 3.8], [6.98, 6.43, 5.43], [6.73, 7.66, 8.84], [2.2, 6.87, 0.26], [2.01, 8.17, 4.06], [8.98, 3.96, 2.53], [3.41, 9.0, 3.57], [5.5, 0.24, 0.84], [2.44, 8.89, 8.48], [2.65, 1.38, 2.42], [1.63, 8.34, 2.05], [5.91, 1.49, 7.0], [2.35, 1.46, 0.71], [8.61, 4.96, 0.73], [8.93, 7.81, 3.15], [5.58, 7.71, 3.32], [3.86, 3.03, 8.57], [4.79, 2.18, 2.2], [8.45, 1.01, 3.61], [5.03, 7.23, 0.35], [5.08, 6.52, 2.49], [5.66, 4.24, 6.54], [7.79, 5.53, 2.92], [0.61, 0.09, 2.85], [8.59, 4.04, 4.45], [7.48, 3.19, 3.71], [7.11, 3.69, 5.36], [8.01, 2.02, 5.27], [6.86, 6.27, 1.66], [4.42, 8.56, 1.62], [4.05, 1.69, 3.86], [0.51, 8.11, 1.41], [1.15, 6.83, 3.5], [3.74, 7.75, 8.37], [6.52, 2.95, 1.86], [3.08, 3.53, 3.04], [7.27, 0.53, 4.81], [8.94, 3.11, 0.11], [0.03, 8.58, 4.83], [1.17, 8.51, 7.58], [6.67, 1.61, 2.33], [0.88, 7.18, 6.61], [5.89, 7.04, 4.88], [5.39, 0.47, 2.53], [1.63, 1.02, 7.44], [5.5, 5.98, 6.39], [2.26, 6.33, 7.38], [6.49, 5.43, 4.1], [1.59, 5.17, 8.62], [3.68, 1.6, 8.1], [8.31, 2.14, 1.67], [5.74, 8.84, 7.0], [8.59, 6.96, 5.09], [0.33, 5.37, 3.64], [7.21, 4.44, 1.49], [3.77, 4.92, 7.97], [2.29, 1.18, 4.02], [1.31, 6.58, 5.18], [4.4, 7.39, 6.47]]}}, "density": {"method": "It's an input.", "g_per_cm3": 2.31}, "pressure": {"method": "The static pressure at that density, in r²SCAN+rVV10 by our DFT code.", "known_error": "It was within 1.5 GPa of VASP's in 19 films. It depends on the quench, and isn't a prediction of a deposited film's stress.", "caution": "Some of these results are doubtful; see the notes after them.", "gpa": 24.4, "notes_on_the_results": {"caution": ["At this density the quenched network is strongly compressed, so the values below aren't those of a film that is free of stress."]}}, "thermal_conductivity": {"method": "Calculated by the harmonic theory of Allen and Feldman, in r²SCAN+rVV10 without spin, by our plane-wave PAW DFT code. That relaxed the cell's atoms again at its volume, to 0.003 eV/Å, and found its force constants by perturbation theory, at 500 eV and the k-point (¼, ¼, ¼). They were interpolated to 4×4×4 wavevectors. The long-ranged forces of the Born charges are left out in this cell, where the filled and empty levels at that k-point, which may be a defect's, lie within 0.5 eV, and the levels there are smeared by 0.05 eV. A mode's diffusivity sums its couplings to the others by the heat flux, and we gave that sum's delta function a Gaussian's standard deviation of 2.7 meV, which is four spacings of the lower half of the modes. The modes have Bose–Einstein statistics, and the structure is frozen at every temperature. Anharmonicity, the long free paths of sound waves, any electrons' heat and a film's interfaces are left out.", "known_error": "It failed its check, and can read far too low. For 17 films of silicon nitride, silicon and carbon at room temperature, it gave a median 0.7 of the measured value, and 0.4 to 1.0 for eight in ten. It told them apart no better than one constant does. Hydrogenated silicon came out at a third of the measured value, and a bulk diamond-like carbon at under a tenth. Three carbon films read 0.8 to 1.5 at room temperature, and 0.4 to 0.9 at 100 K.", "cautions": ["Some of these results are doubtful; see the notes after them."], "at_300_k_w_per_m_k": 1.37, "along_x_y_and_z_at_300_k_w_per_m_k": [1.17, 1.7, 1.25], "by_temperature_w_per_m_k": {"100 K": 0.406, "150 K": 0.697, "200 K": 0.958, "250 K": 1.18, "300 K": 1.37, "400 K": 1.67, "500 K": 1.88, "600 K": 2.03}, "notes_on_the_results": {"cautions": ["In this cell, halving or doubling the Gaussian changes the value at 300 K by 10%.", "In this cell, halving or doubling the Gaussian changes the value at 100 K by 30%."]}}, "run_times": ["r²SCAN+rVV10 relaxation, perturbation theory and Allen–Feldman sums in our DFT code (145 atoms): 472 s on 16 vCPUs (AMD EPYC)."]}